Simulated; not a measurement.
{"formula": "NiNb2O6", "space_group": "Pbcn", "property": "the gap and the moments in a hybrid functional", "method": {"name": "a hybrid functional, starting from the crystal as relaxed in r²SCAN+U (U = 2.4 eV on Ni)", "program": "dft", "settings": {"hybrid": "r2SCAN0"}, "run_in": "r²SCAN0", "as_run": ["The DFT code calculated the crystal as relaxed in r²SCAN+U, with no atom moved and in its magnetic order, in r²SCAN0, which has 25% exact exchange at every range, with the rest of exchange and correlation from r²SCAN."], "in_general": "Bands and any moments are made self-consistent in the hybrid from the ground state's magnetic order, with atoms held and without spin–orbit coupling. The less a crystal screens, the more exact exchange it needs. In our tests against 125 nonmagnetic solids' measured gaps, HSE06 was mostly nearer where PBE0 gave under 5 eV, which averaged 0.5 too wide. PBE0 was nearer above. Beyond 6.5 eV both fell short. The DFT code gives the levels and the moments, and our own scripts find the band edges among them."}, "notes": ["The DFT code calculated the crystal as relaxed in r²SCAN+U, with no atom moved and in its magnetic order, in r²SCAN0, which has 25% exact exchange at every range, with the rest of exchange and correlation from r²SCAN."], "values": {"band_gap_by_r²SCAN0_in_eV": 5.43}, "structure": {"cell": {"a": 14.085, "b": 5.701, "c": 5.021}, "sites": [["Ni", "4c", 0, 0.1546, 0.25], ["Nb", "8d", 0.1589, 0.3173, 0.7456], ["O", "8d", 0.0787, 0.1155, 0.9109], ["O", "8d", 0.0945, 0.3929, 0.4214], ["O", "8d", 0.2442, 0.3763, 0.0751]], "relaxed_in": "r²SCAN+U (U = 2.4 eV on Ni)", "starting_structure": "a measured one from the Crystallography Open Database"}, "notes_on_the_results": {"notes": ["Band gap (r²SCAN0): 5.43 eV, from the top of the valence bands at a point near k = (0, 0.2, 0.28) in the majority spin to the bottom of the conduction bands at a point near k = (0, 0, 0.17) in the other. At their nearest, the two edges' k-points lie 0.26 Å⁻¹ apart. The least direct gap within one spin is 5.74 eV, at a point near k = (0, 0, 0.33). r²SCAN+U's own gap is 3.16 eV, and its least direct gap within one spin is 3.55 eV. Here k is in the reciprocal axes of the conventional cell.", "Moments in r²SCAN0: Ni 1.76 (1.70 before) μB, with a net moment of 2.00 μB per formula unit."]}, "run_times": {"this_calculation": ["r²SCAN0 single point with band energies (36 atoms, 18 k-points, bands at 9 k-points, spin-polarised): 4.9 min on 16 vCPUs (Intel Xeon)."]}}